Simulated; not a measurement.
{"formula": "K3Sb7O9S3", "space_group": "P6_3", "property": "effective masses", "method": {"name": "r²SCAN without spin–orbit coupling or phonons, as the bare bands' conductivity masses, averaged over each edge's carriers at 300 K", "program": "The DFT code and BoltzTraP2 26.3.1", "known_error": "We have no test on bands as narrow as its holes', whose masses depend strongly on the functional, and whose real carriers often hop as small polarons, while in our tests the electrons' masses of 12 semiconductors were 8% off HSE06's."}, "notes": ["A carrier's mass is the harmonic mean over directions.", "The distance to the next band is the least at one k-point, among the states within 0.1 eV of the edge.", "Spin–orbit coupling on its heavy atoms can change the masses markedly.", "Coordinates of k are in the reciprocal axes of the conventional cell.", "The remaining notes are on the crystal's structure and ground state.", "The gap in r²SCAN is typically 20 to 30% too narrow, by our tests."], "structure": {"cell": {"a": 14.455, "c": 5.636}, "sites": [["K", "6c", 0.1046, 0.2934, 0], ["Sb", "2b", "1/3", "2/3", 0.8864], ["Sb", "6c", 0.0184, 0.4012, 0.5047], ["Sb", "6c", 0.1625, 0.7182, 0.4957], ["O", "6c", 0.0604, 0.7048, 0.7516], ["O", "6c", 0.0622, 0.7113, 0.2496], ["O", "6c", 0.1249, 0.35, 0.512], ["S", "6c", 0.1659, 0.5343, 0.0634]], "relaxed_in": "r²SCAN", "starting_structure": "a calculated one from the Materials Project"}, "values": {"electron_mass_mₑ": 1.5, "electron_masses_by_direction_mₑ": {"in the ab plane": 2.7, "along c": 0.82}, "electron_density_of_states_mass_mₑ": 2.5, "effective_density_of_conduction_states_at_300_K_per_cm3": 9.9e+19, "conduction_bottom_at": "near k = (0, 0, 0.14)", "distance_to_the_next_conduction_band_eV": 0.05, "hole_mass_mₑ": 5.3, "hole_masses_by_direction_mₑ": {"in the ab plane": 13, "along c": 2.4}, "hole_density_of_states_mass_mₑ": 5.1, "effective_density_of_valence_states_at_300_K_per_cm3": 2.9e+20, "valence_top_at": "near k = (0, 0, 0.37)", "distance_to_the_next_valence_band_eV": 0.0}, "ground_state": {"method": "r²SCAN", "program": "dft", "energy_above_hull_meV_per_atom": 3, "magnetic_order": "none"}, "run_times": {"this_property": ["r²SCAN single point with band energies, 7 runs (44 atoms, 16 k-points): from 11 s (bands at 2 k-points) to 6.8 min (bands at 320 k-points) on 16 vCPUs (AMD EPYC), summing to 17 min.", "BoltzTraP2, band interpolation and Boltzmann transport (44 atoms, 8 bands, 245 irreducible k-points): 8 s on 4 vCPUs (AMD EPYC).", "Together these used 4.6 vCPU-hours."]}}